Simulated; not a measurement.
{"formula": "Ga2O3", "space_group": "C2/m", "property": "band gap", "method": {"name": "HSE06, without phonons or spin–orbit coupling, but for the values that name the coupling", "program": "dft"}, "notes": ["HSE06's band edges were sought on its k-mesh, at points where the ground state's bands lie at or near their edges, and where its own levels pointed to a narrower gap. So a place that symmetry doesn't fix is usually taken from those bands, and is only rough.", "Coordinates of k are in the reciprocal axes of the conventional cell."], "values": {"band_gap_eV": 4.18, "gap_type": "indirect, but nearly direct", "valence_top_at": "near k = (1, 0.1, −0.5)", "conduction_bottom_at": "Γ", "least_direct_gap_eV": 4.2, "least_direct_gap_at": "Γ", "band_gap_with_spin_orbit_eV": 4.18}, "measured": ["The measured band gap is 4.85 eV, at an unstated temperature, taken here to be of the form with space group C2/m (quoted by Barbosa et al., arXiv:1908.09569, 2019).", "Another published value of the band gap is 4.55 eV, at room temperature, by reflection electron energy loss spectroscopy, on a homoepitaxial film, taken here to be of the form with space group C2/m (Wakabayashi et al., Applied Physics Letters, 2018).", "The measured least direct gap is 5.04 eV, with the exciton modelled separately, at an unstated temperature, by spectroscopic ellipsometry, on a single crystal (Mock et al., arXiv:1704.06711, 2017).", "The measured optical gap is 4.92 eV, the energy of the lowest exciton, at an unstated temperature, by spectroscopic ellipsometry, on a single crystal, taken here to be of the form with space group C2/m (Mock et al., arXiv:1704.06711, 2017).", "The measured optical gap is 4.79 eV, for light polarised along b, at room temperature, from a Tauc plot, on a single crystal, taken here to be of the form with space group C2/m (Jesenovec et al., arXiv:2201.03673, 2022). In this crystal's measurements the axes have been renamed where needed, so that a, b and c should be those of about 12.21, 3.04 and 5.80 Å. The papers and the calculated cell may name them otherwise.", "The measured optical gap is 4.51 eV, for light polarised along c, at room temperature, from a Tauc plot, on a single crystal, taken here to be of the form with space group C2/m (Jesenovec et al., arXiv:2201.03673, 2022). In this crystal's measurements the axes have been renamed where needed, so that a, b and c should be those of about 12.21, 3.04 and 5.80 Å. The papers and the calculated cell may name them otherwise.", "A measured gap includes the effects of vibrations and of spin–orbit coupling, which usually narrow it, and an optical one is lower again by the exciton's binding. Where the gap is indirect, a value that isn't said to be direct or indirect may be the lowest direct gap.", "A measured optical gap includes the effect of vibrations, which usually narrow it, by as much as 1 eV in the widest gaps. The exciton's binding lowers it too, and only some calculations include that. It can lie above a calculated one where the gap is indirect or forbidden, or where it is read from a Tauc plot, which depends on the kind of transition that is assumed.", "Measured: band gap 4.9 eV (direct).", "Measured: band gap 4.6 eV (beta, monoclinic, powder, 300 K, diffuse reflectance).", "Measured: smallest direct gap 4.9 eV (β, ARPES).", "Measured: smallest direct gap 4.76 eV (β, monoclinic)."], "structure": {"cell": {"a": 12.257, "b": 3.039, "c": 5.808, "beta": 103.8}, "sites": [["Ga", "4i", 0.0905, 0, 0.2948], ["Ga", "4i", 0.3413, 0, 0.1855], ["O", "4i", 0.1642, 0, 0.6091], ["O", "4i", 0.1733, 0, 0.0635], ["O", "4i", 0.4963, 0, 0.7562]], "relaxed_in": "r²SCAN", "starting_structure": "a measured one from the Crystallography Open Database"}, "ground_state": {"method": "r²SCAN", "program": "dft", "energy_above_hull_meV_per_atom": 0, "band_gap_eV": 3.02, "magnetic_order": "none"}, "notes_on_the_results": {"notes": ["Spin–orbit coupling doesn't change the gap in r²SCAN on this structure, and so is taken not to change HSE06's."], "on_the_method": {"known_error": "In our tests on crystals other than halides to which it gave 4 to 6 eV, HSE06 missed 14 measured band gaps by 0.4 eV on average, nearly always too narrow, and 28 edges of absorption by as much, either way."}}, "run_times": {"this_property": ["HSE06 single point with band energies (10 atoms, 72 k-points, bands at 2 k-points): 51 s on 16 vCPUs (Intel Xeon).", "r²SCAN+SOC single point with band energies (10 atoms, 96 k-points, with a search for the band edges): 43 s on 16 vCPUs (AMD EPYC).", "Together these used 25 vCPU-minutes.", "Of these, the runs added for a study of the band edges with spin–orbit coupling used 11 vCPU-minutes."]}}